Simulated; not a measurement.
{"formula": "LaInS3", "space_group": "Pnma", "property": "relaxed structure and formation energy", "method": {"name": "r²SCAN", "program": "dft", "known_error": "On compounds other than oxides and halides in our tests, it missed measured formation enthalpies by 0.06 eV per atom and volumes by 1.6% on average. Its competing phases and elements may have used one too. Put on one zero, their energies agreed within 0.13 meV per atom in nine of ten, but about one magnetic run in fifty ended in another state."}, "notes": ["A learned potential took the relaxation's first steps, and DFT finished it. No distortion of lower symmetry was looked for, except any that an order of spins or orbitals brings, so the crystal may be unstable against one.", "The hull is built from a list of measured and predicted phases of these elements, in the same method. Most of those were relaxed by a learned potential and then loosely by DFT, which in a few left the potential's cell as it was.", "A label such as S1 counts that element's sites, in the structure's order.", "Our list of phases has no other structure of this formula, so none was compared.", "The gap in r²SCAN is typically 20 to 30% too narrow, by our tests."], "values": {"formation_energy_eV_per_atom": -1.634, "energy_above_hull_meV_per_atom": 20, "cohesive_energy_eV_per_atom": 4.67, "band_gap_eV": 1.34, "gap_is_direct": false, "least_direct_gap_eV": 1.52, "density_g_per_cm3": 5.23, "volume_Å3_per_atom": 22.2, "magnetic_order": "none", "dimensions_of_bonding": 3, "is_polar": false, "nearest_neighbours_Å": {"In–S": 2.5, "La–S": 2.98}, "neighbours": {"La": "9 S at 2.98 to 3.17 Å", "In": "6 S at 2.50 to 2.70 Å [InS₆ octahedron, angles 81 to 100°]", "S1": "1 In at 2.50 Å and 4 La (2 at 3.08 and 2 at 3.12 Å)", "S2": "2 In at 2.70 Å (97° apart) and 3 La (2 at 2.98 and 1 at 3.17 Å)", "S3": "3 In (1 at 2.62 and 2 at 2.63 Å) and 2 La at 3.10 and 3.16 Å"}, "shortest_distances_of_other_pairs_Å": {"In–In": 3.66, "La–In": 3.68}, "lowest_mixture_of_other_formulas": [{"formula": "La3In5S12", "space_group": "Ia-3d", "share_of_atoms": 0.667, "formation_energy_eV_per_atom": -1.434, "structure_is_from": "Alexandria"}, {"formula": "La3InS6", "space_group": "P2_12_12", "share_of_atoms": 0.333, "formation_energy_eV_per_atom": -2.094, "structure_is_from": "the Materials Project"}], "energy_above_that_mixture_meV_per_atom": 20}, "measured": ["Measured on InLaS3 (orthorhombic, Pbam): density 4.58 g/cm³ (X-ray density).", "Measured on InLaS3 (orthorhombic, Pbam): density 4.71 g/cm³ (X-ray density).", "Measured on InLaS3 (orthorhombic, Pbam): density 4.73 g/cm³ (directly measured density)."], "structure": {"cell": {"a": 8.061, "b": 4.034, "c": 13.656}, "sites": [["La", "4c", 0.0942, 0.25, 0.1692], ["In", "4c", 0.3387, 0.25, 0.9414], ["S", "4c", 0.1824, 0.25, 0.783], ["S", "4c", 0.3491, 0.25, 0.5118], ["S", "4c", 0.4756, 0.25, 0.1151]], "relaxed_in": "r²SCAN", "before_relaxation": {"source": "a calculated one from the Open Quantum Materials Database", "space_group": "Pnma", "cell": {"a": 8.038, "b": 4.04, "c": 13.675}, "sites": [["La", "4c", 0.0954, 0.25, 0.1694], ["In", "4c", 0.3376, 0.25, 0.9406], ["S", "4c", 0.1798, 0.25, 0.7811], ["S", "4c", 0.3522, 0.25, 0.5112], ["S", "4c", 0.4747, 0.25, 0.1166]]}}, "notes_on_the_results": {"notes": ["Through its 9 S, La shares faces with 4 La and 1 In, edges with 2 La and 4 In, and corners with 4 La and 5 In. Through its 6 S, In shares a face with 1 La, edges with 4 La and 4 In, and corners with 5 La.", "The formation energy is relative to double hcp La, tetragonal In and orthorhombic S₈.", "The relaxed crystal is itself among the listed phases, one from OQMD.", "No moments survive from a start with parallel spins.", "The band gap is indirect, from a point near k = (0, 0.2, 0) to a point near k = (0.33, 0, 0). The least direct gap lies at a point near k = (0.33, 0, 0). Here k is in the reciprocal axes of the conventional cell."]}, "run_times": {"relaxation_and_ground_state": ["The learned potential PET-MAD, first guess at the structure, which DFT may not use (20 atoms): 12 s on 4 vCPUs (AMD EPYC).", "r²SCAN single point, 2 runs (20 atoms): 20 s (84 k-points) and 29 s (24 k-points, spin-polarised) on 4 vCPUs (AMD EPYC).", "r²SCAN relaxation (20 atoms, 24 k-points, 5 steps): 13 s on 16 vCPUs (AMD EPYC).", "r²SCAN single point with band energies, 2 runs (20 atoms, 24 k-points): 10 s (bands at 36 k-points) and 20 s (bands at 86 k-points) on 16 vCPUs (AMD EPYC).", "Together these used 16 vCPU-minutes."]}}